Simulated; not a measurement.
{"formula": "Ca2Cu3AuAs4", "space_group": "P-4m2", "property": "electric field gradients and quadrupole couplings", "method": {"name": "r²SCAN", "program": "dft", "known_error": "These runs use's own PAW data, which differ from the ground state's."}, "notes": ["The gradients are for atoms at rest. Vzz is the tensor's principal value of largest size. A coupling is the size of eQVzz/h, for the isotope's tabulated quadrupole moment Q (Stone, IAEA, INDC(NDS)-0833, 2021). A site's number counts its element's sites in the structure's order.", "Spin–orbit coupling is left out, which can move the gradients at and beside Au. In our tests it moved some heavy elements' by next to nothing, and Bi's in Bi₂Se₃ by over half."], "values": {"sites": {"Ca": {"Vzz_1e21_V_per_m2": 0.58, "asymmetry": 0.19, "isotope": "43Ca", "quadrupole_coupling_size_MHz": 0.575, "highest_NQR_line_MHz": 0.123}, "Cu1": {"Vzz_1e21_V_per_m2": 0.37, "asymmetry": 0.0, "isotope": "63Cu", "quadrupole_coupling_size_MHz": 1.96, "highest_NQR_line_MHz": 0.981}, "Cu2": {"Vzz_1e21_V_per_m2": -3.11, "asymmetry": 0.11, "isotope": "63Cu", "quadrupole_coupling_size_MHz": 16.5, "highest_NQR_line_MHz": 8.29}, "Au": {"Vzz_1e21_V_per_m2": -2.81, "asymmetry": 0.0, "Vzz_axis": "along c", "isotope": "197Au", "quadrupole_coupling_size_MHz": 37.2, "highest_NQR_line_MHz": 18.6}, "As1": {"Vzz_1e21_V_per_m2": -17.6, "asymmetry": 0.0, "isotope": "75As", "quadrupole_coupling_size_MHz": 133, "highest_NQR_line_MHz": 66.3}, "As2": {"Vzz_1e21_V_per_m2": -18.2, "asymmetry": 0.0, "isotope": "75As", "quadrupole_coupling_size_MHz": 137, "highest_NQR_line_MHz": 68.3}, "As3": {"Vzz_1e21_V_per_m2": 5.46, "asymmetry": 0.28, "isotope": "75As", "quadrupole_coupling_size_MHz": 41.1, "highest_NQR_line_MHz": 20.8}}}, "structure": {"cell": {"a": 4.223, "c": 10.336}, "sites": [["Ca", "2g", 0, 0.5, 0.2468], ["Cu", "1a", 0, 0, 0], ["Cu", "2g", 0, 0.5, 0.6257], ["Au", "1b", 0.5, 0.5, 0], ["As", "1c", 0.5, 0.5, 0.5], ["As", "1d", 0, 0, 0.5], ["As", "2g", 0, 0.5, 0.8531]], "relaxed_in": "r²SCAN", "starting_structure": "a calculated one from the Alexandria database"}, "ground_state": {"method": "r²SCAN", "program": "dft", "energy_above_hull_meV_per_atom": 55, "magnetic_order": "none"}, "notes_on_the_results": {"notes": ["By Löwdin's projections in the DFT code, Au's d orbitals hold 9.66 electrons, and dxy + dx²−y² − (dxz + dyz)/2 − dz² is +0.04, with z along the axis of Vzz. These counts move charge from anions to cations, so they compare only between sites with like neighbours, and to about 0.03 electron. A positive imbalance makes Vzz more positive, but uneven p orbitals, which aren't counted, often outweigh it.", "The gradient at Au is less sure than the known error says. Those of linear gold(I) were 11 to 38% too small, and those of square-planar gold(III) up to 1.9 mm/s off, most of all where the measured one is near zero.", "At Ca, Cu1, Cu2, As1, As2 and As3, a coarser mesh of k-points may change the gradient by up to a quarter, or by 0.04 × 10²¹ V/m² where it is small."]}, "run_times": {"this_property": ["r²SCAN single point with electric field gradients (10 atoms, 2,250 k-points): 98 s on 4 vCPUs (Intel Xeon).", "r²SCAN single point with electric field gradients on a coarser k-mesh as a check (10 atoms, 968 k-points): 1.7 min on 4 vCPUs (Intel Xeon).", "r²SCAN single point (10 atoms, 486 k-points): 58 s on 4 vCPUs (AMD EPYC).", "Together these used 17 vCPU-minutes."]}}